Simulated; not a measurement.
{"formula": "Na3Sr2PdO6", "space_group": "C2/m", "property": "relaxed structure and formation energy", "method": {"name": "r²SCAN", "program": "dft", "known_error": "On oxides and halides in our tests, it missed measured formation enthalpies by 0.07 eV per atom and volumes by 1% on average. Its competing phases and elements may have used any of our builds. Put on one zero, their energies agreed within 0.13 meV per atom in nine of ten, but about one magnetic run in fifty ended in another state."}, "notes": ["A learned potential took the relaxation's first steps, and DFT finished it. No distortion of lower symmetry was looked for, except any that an order of spins or orbitals brings, so the crystal may be unstable against one.", "The hull is built from a list of measured and predicted phases of these elements, in the same method. Most of those were relaxed by a learned potential and then loosely by DFT, which in a few left the potential's cell as it was.", "In our tests the cohesive energies of 22 transition metals missed by 0.4 eV per atom on average, and a compound carries its elements' errors in proportion.", "The states at the Fermi level are averaged over about 0.1 eV.", "A label such as Na1 counts that element's sites, in the structure's order.", "Our list of phases has no other structure of this formula, so none was compared.", "Without a U, r²SCAN can turn an insulating oxide or halide with moments into a metal.", "r²SCAN can give a metal moments that are too large, or that the real one lacks, and can choose the wrong order."], "structure": {"cell": {"a": 5.912, "b": 10.399, "c": 5.781, "beta": 109.28}, "sites": [["Na", "2a", 0, 0, 0], ["Na", "4g", 0, 0.3556, 0], ["Sr", "4h", 0, 0.1689, 0.5], ["Pd", "2d", 0, 0.5, 0.5], ["O", "4i", 0.285, 0, 0.7081], ["O", "8j", 0.2101, 0.362, 0.7222]], "relaxed_in": "r²SCAN", "before_relaxation": {"source": "a calculated one from the Alexandria database", "space_group": "C2/m", "cell": {"a": 5.98, "b": 10.517, "c": 5.885, "beta": 109.01}, "sites": [["Na", "2a", 0, 0, 0], ["Na", "4g", 0, 0.3574, 0], ["Sr", "4h", 0, 0.1689, 0.5], ["Pd", "2d", 0, 0.5, 0.5], ["O", "4i", 0.2815, 0, 0.708], ["O", "8j", 0.2102, 0.361, 0.7213]]}}, "values": {"formation_energy_eV_per_atom": -1.732, "energy_above_hull_meV_per_atom": 85, "cohesive_energy_eV_per_atom": 4.06, "band_gap_eV": 0.0, "states_at_fermi_level_per_eV_per_atom": 0.53, "unenhanced_sommerfeld_coefficient_mJ_per_K2_per_mol_of_atoms": 1.25, "density_g_per_cm3": 4.42, "volume_Å3_per_atom": 13.98, "magnetic_order": "ferromagnetic", "kind_of_order_is_decided_in_this_method": true, "net_moment_μB_per_formula_unit": 1.0, "dimensions_of_bonding": 3, "is_polar": false, "nearest_neighbours_Å": {"Pd–O": 2.02, "Na–O": 2.3, "Sr–O": 2.46}, "neighbours": {"Na1": "6 O (4 at 2.40 and 2 at 2.75 Å) [NaO₆ octahedron, uneven bonds, angles 73 to 107°]", "Na2": "6 O (2 at 2.30, 2 at 2.33 and 2 at 2.97 Å) [NaO₆ octahedron, uneven bonds, angles 77 to 101°]", "Sr": "6 O (2 at 2.46 and 4 at 2.48 Å) [SrO₆ octahedron, angles 71 to 100°]", "Pd": "6 O (2 at 2.02 and 4 at 2.05 Å) [PdO₆ octahedron]", "O1": "1 Pd at 2.02 Å, 3 Na (2 at 2.30 and 1 at 2.75 Å) and 2 Sr at 2.46 Å", "O2": "1 Pd at 2.05 Å, 3 Na (1 at 2.33, 1 at 2.40 and 1 at 2.97 Å) and 2 Sr at 2.48 Å"}, "shortest_distances_of_other_pairs_Å": {"Na–Na": 3.0, "Na–Pd": 3.26, "Na–Sr": 3.38, "Sr–Sr": 3.4, "Sr–Pd": 3.44}, "lowest_mixture_of_other_formulas": [{"formula": "Na2PdO3", "space_group": "Fddd", "share_of_atoms": 0.5, "formation_energy_eV_per_atom": -1.252, "structure_is_by_analogy": true}, {"formula": "SrO", "space_group": "Fm-3m", "share_of_atoms": 0.333, "formation_energy_eV_per_atom": -2.976, "structure_is_from": "the Materials Project"}, {"formula": "Na2O2", "space_group": "P-62m", "share_of_atoms": 0.167, "formation_energy_eV_per_atom": -1.196, "structure_is_from": "the Materials Project"}], "energy_above_that_mixture_meV_per_atom": 85}, "notes_on_the_results": {"notes": ["Through its 6 O, each Na shares edges with 6 Na, 4 Sr and 2 Pd, and corners with 4 Sr and 2 Pd. Through its 6 O, Sr shares edges with 6 Na, 3 Sr and 3 Pd, and corners with 6 Na. Through its 6 O, Pd shares edges with 6 Na and 6 Sr, and corners with 6 Na.", "The formation energy is relative to bcc Na, fcc Sr (ferromagnetic in r²SCAN, unlike the real metal; the moments lower that metal by about 8 meV per Sr atom), fcc Pd (ferromagnetic in r²SCAN, unlike the real metal; the moments lower that metal by about 10 meV per Pd atom) and O₂ molecules.", "Its Fermi level lies about 0.2 eV below a gap of about 1.7 eV, with 1 hole between them for every 12 atoms."]}, "run_times": {"relaxation_and_ground_state": ["The learned potential PET-MAD, first guess at the structure, which DFT may not use (12 atoms): 12 s on 4 vCPUs (AMD EPYC).", "r²SCAN single point, 5 runs (12 atoms): from 17 s (120 k-points, spin-polarised, light settings) to 36 s (4×4×4 k-mesh, spin-polarised) on 4 vCPUs (Intel Xeon), summing to 2.1 min.", "r²SCAN single point, 16 runs (spin-polarised): from 7 s (12 atoms, 150 k-points, light settings) to 2.2 min (48 atoms, 160 k-points) on 16 vCPUs (Intel Xeon), summing to 8.9 min.", "r²SCAN relaxation, 5 runs (spin-polarised): from 20 s (24 atoms, 126 k-points, 4 steps) to 12 min (48 atoms, 70 k-points, 8 steps) on 16 vCPUs (Intel Xeon), summing to 16 min.", "r²SCAN single point with band energies, 2 runs (12 atoms, 640 k-points, spin-polarised): 24 s (bands at 28 k-points) and 32 s (bands at 408 k-points) on 16 vCPUs (Intel Xeon).", "Together these used 7.0 vCPU-hours."]}}